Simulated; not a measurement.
{"formula": "Mg4SnBiN", "space_group": "Cmcm", "property": "relaxed structure and formation energy", "method": {"name": "r²SCAN", "program": "dft", "known_error": "On compounds other than oxides and halides in our tests, it missed measured formation enthalpies by 0.06 eV per atom and volumes by 1.6% on average. Its competing phases and elements may have used any of our builds. Put on one zero, their energies agreed within 0.13 meV per atom in nine of ten, but about one magnetic run in fifty ended in another state."}, "notes": ["A learned potential took the relaxation's first steps, and DFT finished it. No distortion of lower symmetry was looked for, except any that an order of spins or orbitals brings, so the crystal may be unstable against one.", "The values with spin–orbit coupling rest on a further run, with no atom moved. All the others leave it out.", "The hull is built from a list of measured and predicted phases of these elements, in the same method. Most of those were relaxed by a learned potential and then loosely by DFT, which in a few left the potential's cell as it was.", "Without spin–orbit coupling, which lowers free atoms of Tl, Pb, Bi and Po, the cohesive energy is too high.", "The states at the Fermi level are averaged over about 0.1 eV.", "A label such as Mg1 counts that element's sites, in the structure's order.", "Our list of phases has no other structure of this formula, so none was compared."], "values": {"formation_energy_eV_per_atom": -0.379, "energy_above_hull_meV_per_atom": 131, "cohesive_energy_eV_per_atom": 2.83, "band_gap_eV": 0.0, "states_at_fermi_level_per_eV_per_atom": 0.34, "unenhanced_sommerfeld_coefficient_mJ_per_K2_per_mol_of_atoms": 0.8, "density_g_per_cm3": 5.21, "volume_Å3_per_atom": 19.98, "magnetic_order": "none", "formation_energy_with_spin_orbit_eV_per_atom": -0.379, "band_gap_with_spin_orbit_eV": 0.0, "states_at_fermi_level_with_spin_orbit_per_eV_per_atom": 0.35, "dimensions_of_bonding": 3, "is_polar": false, "nearest_neighbours_Å": {"Mg–N": 2.13, "Mg–Sn": 2.93, "Mg–Bi": 3.02}, "neighbours": {"Mg1": "1 N at 2.13 Å, 3 Sn (1 at 2.93 and 2 at 3.05 Å), 4 Mg at 3.05 Å and 2 Bi at 3.07 Å", "Mg2": "1 N at 2.15 Å, 3 Bi (1 at 3.02 and 2 at 3.05 Å), 4 Mg at 3.03 Å and 2 Sn at 3.08 Å", "Mg3": "2 N at 2.16 Å (180° apart), 8 Mg at 3.03 to 3.06 Å, 2 Bi at 3.20 Å and 2 Sn at 3.25 Å", "Sn": "9 Mg at 2.93 to 3.25 Å", "Bi": "9 Mg at 3.02 to 3.20 Å", "N": "6 Mg (1 at 2.13, 1 at 2.15 and 4 at 2.16 Å) [NMg₆ octahedron]"}, "lowest_mixture_of_other_formulas": [{"formula": "Mg3BiN", "space_group": "Pm-3m", "share_of_atoms": 0.714, "formation_energy_eV_per_atom": -0.635, "structure_is_by_analogy": true}, {"formula": "Mg2Sn", "space_group": "Fm-3m", "share_of_atoms": 0.214, "formation_energy_eV_per_atom": -0.26, "structure_is_from": "the Materials Project"}, {"formula": "Sn", "share_of_atoms": 0.071}], "energy_above_that_mixture_meV_per_atom": 131}, "structure": {"cell": {"a": 6.125, "b": 15.018, "c": 6.081}, "sites": [["Mg", "4c", 0, 0.1069, 0.25], ["Mg", "4c", 0, 0.3918, 0.25], ["Mg", "8d", 0.25, 0.25, 0], ["Sn", "4c", 0, 0.9117, 0.25], ["Bi", "4c", 0, 0.5929, 0.25], ["N", "4c", 0, 0.2488, 0.25]], "relaxed_in": "r²SCAN", "before_relaxation": {"source": "a calculated one from the Alexandria database", "space_group": "Cmcm", "cell": {"a": 6.156, "b": 15.244, "c": 6.14}, "sites": [["Mg", "4c", 0, 0.1075, 0.25], ["Mg", "4c", 0, 0.391, 0.25], ["Mg", "8d", 0.25, 0.25, 0], ["Sn", "4c", 0, 0.9131, 0.25], ["Bi", "4c", 0, 0.5909, 0.25], ["N", "4c", 0, 0.2488, 0.25]]}}, "notes_on_the_results": {"notes": ["The formation energy is relative to hcp Mg, grey Sn, rhombohedral Bi and N₂ molecules.", "No lower state came from starting with parallel or opposed spins."]}, "run_times": {"relaxation_and_ground_state": ["The learned potential PET-MAD, first guess at the structure, which DFT may not use (14 atoms): 14 s on 4 vCPUs (AMD EPYC).", "r²SCAN single point, 6 runs (14 atoms): from 20 s (144 k-points, light settings) to 50 s (120 k-points, spin-polarised, light settings) on 4 vCPUs (Intel Xeon), summing to 3.4 min.", "r²SCAN single point, 5 runs: from 9 s (28 atoms, 60 k-points, spin-polarised, light settings) to 21 s (28 atoms, 72 k-points, spin-polarised, light settings) on 16 vCPUs, summing to 72 s.", "r²SCAN relaxation (14 atoms, 144 k-points, 5 steps): 11 s on 16 vCPUs (AMD EPYC).", "r²SCAN single point with band energies (14 atoms, 160 k-points, bands at 166 k-points): 13 s on 16 vCPUs (AMD EPYC).", "r²SCAN single point with density of states (14 atoms, 90 k-points, 720-point k-mesh for the density of states): 7 s on 16 vCPUs (AMD EPYC).", "r²SCAN+SOC single point with density of states (14 atoms, 90 k-points, 720-point k-mesh for the density of states): 59 s on 16 vCPUs (Intel Xeon).", "Together these used 58 vCPU-minutes."]}}